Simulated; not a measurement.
{"formula": "Sr2Ag4AlSn3", "space_group": "P-4m2", "property": "electric field gradients and quadrupole couplings", "method": {"name": "r²SCAN", "program": "dft", "known_error": "In our tests on 74 crystals, 83 quadrupole couplings of various elements lay typically 10% from the measured ones, and within 25% four times in five, though small ones can be far off."}, "notes": ["The gradients are for atoms at rest. Vzz is the tensor's principal value of largest size. A coupling is the size of eQVzz/h, for the isotope's tabulated quadrupole moment Q (Stone, IAEA, INDC(NDS)-0833, 2021). A site's number counts its element's sites in the structure's order.", "Spin–orbit coupling is left out, which can move the gradients at and beside Sn. In our tests it moved some heavy elements' by next to nothing, and Bi's in Bi₂Se₃ by over half."], "values": {"sites": {"Sr": {"Vzz_1e21_V_per_m2": 2.26, "asymmetry": 0.48, "isotope": "87Sr", "quadrupole_coupling_size_MHz": 16.6, "highest_NQR_line_MHz": 2.72}, "Ag1": {"Vzz_1e21_V_per_m2": -1.35, "asymmetry": 0.0}, "Ag2": {"Vzz_1e21_V_per_m2": -1.15, "asymmetry": 0.0}, "Ag3": {"Vzz_1e21_V_per_m2": 2.45, "asymmetry": 0.68}, "Al": {"Vzz_1e21_V_per_m2": -1.63, "asymmetry": 0.0, "Vzz_axis": "along c", "isotope": "27Al", "quadrupole_coupling_size_MHz": 5.78, "highest_NQR_line_MHz": 1.73}, "Sn1": {"Vzz_1e21_V_per_m2": -9.19, "asymmetry": 0.0}, "Sn2": {"Vzz_1e21_V_per_m2": 2.17, "asymmetry": 0.02}}}, "structure": {"cell": {"a": 4.559, "c": 11.75}, "sites": [["Sr", "2g", 0, 0.5, 0.2473], ["Ag", "1a", 0, 0, 0], ["Ag", "1b", 0.5, 0.5, 0], ["Ag", "2g", 0, 0.5, 0.631], ["Al", "1c", 0.5, 0.5, 0.5], ["Sn", "1d", 0, 0, 0.5], ["Sn", "2g", 0, 0.5, 0.8635]], "relaxed_in": "r²SCAN", "starting_structure": "a calculated one from the Alexandria database"}, "ground_state": {"method": "r²SCAN", "program": "dft", "energy_above_hull_meV_per_atom": 42, "magnetic_order": "none"}, "notes_on_the_results": {"notes": ["By Löwdin's projections, Al's p orbital along the axis of Vzz holds 0.91 electrons, and the two across it 0.69 each on average. These counts move charge from anions to cations, so they compare only between sites with like neighbours, and to about 0.03 electron. In our tests such counts followed large changes of a gradient, but not always those of about 10%.", "At Sr, Ag1, Ag2, Ag3, Sn1 and Sn2, a coarser mesh of k-points may change the gradient by up to a quarter, or by 0.04 × 10²¹ V/m² where it is small."]}, "run_times": {"this_property": ["r²SCAN single point with electric field gradients, 2 runs (10 atoms): 17 s (768 k-points) and 28 s (1,620 k-points) on 16 vCPUs (AMD EPYC).", "r²SCAN single point (10 atoms, 384 k-points): 47 s on 4 vCPUs (AMD EPYC).", "Together these used 15 vCPU-minutes."]}}